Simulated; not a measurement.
{"formula": "Rb8SnO6", "space_group": "P6_3cm", "property": "Bader charges", "method": {"name": "r²SCAN+rVV10, with Bader's analysis of the density", "program": "our DFT code", "known_error": "In our tests on over 100 crystals, our DFT code's and VASP's mean charges of an element differed by 0.01 e in the median, and by about 0.3 e at most, in perchlorates, where our DFT code's match a calculation with all the electrons."}, "notes": ["Sites are numbered by element in the order of the structure's list, and are given only where an element's atoms differ by 0.05 e or more.", "A Bader charge is not an oxidation state: in a salt it's usually smaller, and in an alloy it also counts how the atoms share the space.", "Our own script averages the atoms' charges, and gives any maximum of the density on a bond between two like atoms of a non-metal or metalloid to those atoms.", "The values leave out spin–orbit coupling.", "The remaining notes are on the crystal's structure and ground state.", "The gap of an oxide of Zn, Cd, In or tetravalent Sn in r²SCAN+rVV10 is often half the real one."], "values": {"mean_charges_e": {"Rb": 0.79, "Sn": 2.24, "O": -1.42}, "charges_of_unlike_sites_e": {"O1": -1.39, "O2": -1.49, "O3": -1.39}, "mean_basin_volumes_Å3": {"Rb": 26.9, "Sn": 15.4, "O": 20.8}}, "structure": {"cell": {"a": 7.297, "c": 15.43}, "sites": [["Rb", "4b", "1/3", "2/3", 0], ["Rb", "6c", 0.2766, 0, 0.1419], ["Rb", "6c", 0.4114, 0, 0.7958], ["Sn", "2a", 0, 0, 0.4188], ["O", "2a", 0, 0, 0.2888], ["O", "4b", "1/3", "2/3", 0.1851], ["O", "6c", 0.256, 0, 0.9602]], "relaxed_in": "r²SCAN+rVV10", "starting_structure": "a calculated one from the Materials Project"}, "ground_state": {"method": "r²SCAN+rVV10", "program": "our DFT code", "energy_above_hull_meV_per_atom": 24, "magnetic_order": "none"}, "run_times": {"this_property": ["Our DFT code, r²SCAN+rVV10 single point with Bader charges (30 atoms, 75 k-points): 14 s on 16 vCPUs (AMD EPYC)."]}}